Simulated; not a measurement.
{"formula": "Ca3Ni6SiB2", "space_group": "R-3m", "property": "optical response and colour of a metal", "method": {"name": "r²SCAN", "program": "dft", "known_error": "In our tests on 21 metals, its reflectance near 633 nm missed the measured one by 4 percentage points in the median, but by 19 to 28 in copper, TiN and AuAl₂, and in an earlier test by 38 in VN."}, "notes": ["The spectrum is that of independent particles, without local fields or spin–orbit coupling. The free electrons' damping isn't calculated, but taken as 0.1 eV. The transitions between bands are smeared by 0.1 eV, and their lifetimes, which would smooth peaks and dips, are left out.", "A reflectance is a flat surface's at normal incidence, and the colour is that of its mirror reflection in daylight. They and ε are means over polarisations. The film is free-standing and has that mean ε, and the sunlight is AM1.5G. The sphere is far smaller than the wavelength, and a value for a range is a mean over photon energy.", "The lowest plasmon is taken as the first energy at which ε₁ rises through zero with an ε₂ under 2, or under 5 if that zero is sharp. The strongest peak of energy loss can lie far higher. Over 8 eV ε₁ often grazes zero, so the plasmon can be many eV wide, and another zero could have counted. Its energy hasn't been tested against measurement."], "values": {"unscreened_plasma_energy_of_free_electrons_eV": 2.98, "least_unscreened_plasma_energy_over_polarisations_eV": 2.31, "polarisation_of_plasmon_and_onset": "along c", "lowest_plasmon_eV": 13.6, "interband_onset_eV": null, "reflectance_percent": {"450 nm": 43, "550 nm": 49, "633 nm": 55, "650 nm": 57}, "permittivity_at_633_nm": {"ε1": -4.8, "ε2": 12}, "interband_ε2": {"0.5 eV": 71, "0.75 eV": 52, "1 eV": 39, "1.25 eV": 29, "1.5 eV": 22, "2 eV": 11, "3 eV": 7.7, "5 eV": 6.6}, "plasmonic_quality_−ε1/ε2_at_633_nm": 0.41, "colour_CIELAB": {"L*": 76, "a*": 1, "b*": 7, "C*": 7}, "sunlight_absorbed_by_an_opaque_piece_percent": 42, "daylight_through_a_10_nm_film_percent": 36, "width_of_hyperbolic_range_eV": 0.0, "absorption_of_a_small_sphere_in_water_um2_per_um3": {"400 to 700 nm": 24, "700 to 1350 nm": 5.9}, "mean_interband_ε2_from_800_to_2500_nm": 40}, "structure": {"cell": {"a": 5.191, "c": 20.586}, "sites": [["Ca", "3a", 0, 0, 0], ["Ca", "6c", 0, 0, 0.1447], ["Ni", "18h", 0.1625, 0.8375, 0.3988], ["Si", "3b", 0, 0, 0.5], ["B", "6c", 0, 0, 0.3293]], "relaxed_in": "r²SCAN", "starting_structure": "a calculated one, made by putting other elements into a structure from the Materials Project or the Crystallography Open Database and relaxing it with the learned potential PET-OMat"}, "ground_state": {"method": "r²SCAN", "program": "dft", "energy_above_hull_meV_per_atom": 2, "magnetic_order": "none"}, "notes_on_the_results": {"notes": ["The free electrons' plasma energy is 2.98 eV (2.3 across c and 4.0 along c). The plasmon is given for light polarised along c, where the crystal conducts best. That polarisation's ε₁ first rises through zero at 4.55 eV, but with an ε₂ of 6.0 that is too damped to count as a plasmon. The lowest zero that is sharp, or has little loss, is the plasmon at 13.60 eV.", "For light polarised along c, the ε₂ of the transitions between bands is already over 1 at 0.3 eV, the lowest energy that is looked at, so no onset is given. A clear window, in which it stays under 1 just above the plasmon, is looked for only where the plasmon lies under 5 eV.", "At 633 nm, by axis, ε is −2.7 + 12i across c and −9.2 + 13i along c. Depending on the polarisation, it reflects 50% across c and 65% along c, a contrast of 14 points by the unrounded values.", "The absorption of a small sphere of it in water has no strong, clear peak between 0.5 and 5 eV, but rises to 63 μm² per μm³ by 5 eV. The sphere's plasmon needs ε₁ near −3.5 and a small ε₂.", "From 2.67 eV to 4.55 eV, ε₁ is negative for one polarisation and positive for another, and that is the widest of several such stretches. But to count as hyperbolic it has to be larger in size than ε₂ in both, and no such range is 0.05 eV wide. Within that stretch it comes nearest at 3.20 eV, where ε is 1.8 + 7.6i across c and −2.9 + 7.2i along c."]}, "run_times": {"this_property": ["r²SCAN single point with independent-particle optics (12 atoms, 500 k-points, 171 bands, k·p interpolation between the k-points): 2.5 min on 4 vCPUs (AMD EPYC)."]}}